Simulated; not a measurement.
{"formula": "As2O5", "space_group": "P2_12_12_1", "property": "point defect", "of": {"defect": "N on O's site", "site": ["O", "4a", 0.2109, 0.2233, 0.2525]}, "method": {"name": "HSE06 supercell at one k-point, with the atoms held where r²SCAN left them after a search in PBEsol, and corrected for its size", "program": "VASP 6.6.1, with our DFT code for the band gap and the permittivities, and pydefect 0.10.1 for the correction"}, "notes": ["Charges from +1 to −1 were calculated, in a supercell of 84 atoms whose images lie 9.7 Å apart. There, at one mean-value k-point, away from Γ, VASP relaxed eleven defect structures with PBEsol, and then, with r²SCAN, the best at each charge that the defect held. A relaxation stops, often at its first step in the second functional, once it is predicted to gain under 4 meV more in the first or 8 meV in the second, and that gain is counted. One that runs out of steps may have up to 50 meV left. The size correction (after Kumagai and Oba) uses a static permittivity of 7.9 to 10.5 by axis. Of three sites it is on the one that is lowest at a charge of −1, by 0.04 and 0.52 eV in PBEsol. Its other charges were started only there, and on another site its levels may differ. Of the five sites that O has, only three were calculated.", "Only the nearest neighbours are listed, so longer bonds may be left out.", "The remaining notes are on the crystal's structure and ground state.", "The gap in r²SCAN is typically 20 to 30% too narrow, by our tests."], "caution": "Some of these results are doubtful; see the notes after them.", "structure": {"cell": {"a": 4.643, "b": 8.49, "c": 8.692}, "sites": [["As", "4a", 0.1156, 0.0326, 0.284], ["As", "4a", 0.1221, 0.6528, 0.902], ["O", "4a", 0.0492, 0.0049, 0.4748], ["O", "4a", 0.0965, 0.3161, 0.5408], ["O", "4a", 0.1392, 0.1088, 0.7538], ["O", "4a", 0.1755, 0.52, 0.3306], ["O", "4a", 0.2109, 0.2233, 0.2525]], "relaxed_in": "r²SCAN", "starting_structure": "a measured one from the Crystallography Open Database"}, "values": {"host_band_gap_eV": 3.77, "stable_charges": [0, -1], "transition_levels": [{"charges": "0/-1", "above_valence_band_eV": 2.37, "below_conduction_band_eV": 1.4}]}, "ground_state": {"method": "r²SCAN", "program": "our DFT code", "energy_above_hull_meV_per_atom": 0, "magnetic_order": "none"}, "notes_on_the_results": {"notes": ["VASP then ran HSE06 on three of the defect's structures and on the perfect cell, with the atoms held. Those are the states that were stable in r²SCAN or might become so, and the hybrid hasn't tested any other charge. The valence-band top is the perfect cell's highest level, moved by r²SCAN's step from its k-point to the true top, and the gap of 3.8 eV is HSE06's by our DFT code.", "As the Fermi level rises through the gap, the defect's charge goes from 0 to −1. (0/−1) lies 2.37 eV above the valence-band top and 1.40 eV below the conduction-band bottom. No positive state was found to be stable in the gap.", "Counting from the valence-band top, the study from r²SCAN's energies, in the same gap, has (+1/0) at 0.22 eV; (0/−1) at 2.41 eV.", "At a charge of −1, it has 2 As at 1.70 to 1.79 Å, where O had 2 As at 1.70 to 1.84 Å. At a charge of 0, with one unpaired electron and 84% of the atoms' spin on one N, it has 2 As at 1.81 to 1.90 Å, where O had 2 As at 1.70 to 1.84 Å.", "HSE06 often makes so wide a gap too narrow, by a few tenths of an eV or, in the widest, by over 2 eV, so levels may lie further from one edge or both than is given, and one just inside the true gap may be missed."], "on_the_method": {"known_error": "Only two deep acceptors' levels were checked, which were 0.06 and 0.13 eV deeper than measured."}}, "run_times": {"this_property": ["Our DFT code, r²SCAN single point (28 atoms, 45 k-points): 20 s on 4 vCPUs (Intel Xeon).", "Our DFT code, HSE06 single point (28 atoms, 45 k-points): 86 s on 16 vCPUs (AMD EPYC).", "Our DFT code, r²SCAN single point with band energies (28 atoms, 72 k-points, bands at 4 k-points): 37 s on 4 vCPUs (Intel Xeon).", "Our DFT code, r²SCAN DFPT Γ-point phonons, permittivity and Born charges with their ground state (28 atoms, 54 k-points, further k-points of its own for the field's response): 2.8 min on 16 vCPUs (AMD EPYC).", "pydefect, finite-size charge corrections, 12 runs: 2 to 3 s each on 4 vCPUs (AMD EPYC), summing to 25 s.", "Its runs, timed or not, include those on the perfect crystal, and the semilocal search for the defect's structures."]}}